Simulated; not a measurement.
{"formula": "Lu2O3", "space_group": "Ia-3", "property": "thermal expansion", "method": {"name": "the quasi-harmonic approximation to first order (Grüneisen's relation), by finite displacements in r²SCAN", "program": "The DFT code for the forces and stresses, with our own scripts for the phonons and their sums", "known_error": "In our test of r²SCAN on 31 insulators without moments, mostly simple and all bonded in three dimensions, the mean coefficient near 300 K was typically 9% from the measured one, and nine in ten were within 20%."}, "notes": ["The phonons are frozen waves at one special wavevector, in a supercell of 80 atoms, with the crystal pulled and pushed by up to 0.8%.", "The modes and the stiffness are kept as at 0 K, so above 300 K a real crystal's coefficient usually rises further than these do.", "The full quasi-harmonic approximation, which lets the crystal soften as it swells and here, as a simplification, takes each frequency as a straight line in the strain, tends to overshoot in insulators.", "In our test, a finer set of wavevectors typically moved the Grüneisen parameter of a group of modes by under 0.1, but by up to 0.4, and its mean frequency by up to 6%.", "The listed modes are at the volume of 0 K, and their Grüneisen parameters are for pressure from all sides. A single mode's is less sure than a group's, above all at a low frequency.", "Left out are defects, melting and other changes of phase, and any anharmonicity beyond the modes' shift with strain.", "A mean coefficient is over the directions, and at one temperature unless a range is named. The bulk moduli are Reuss's bound. Those at 0 and 300 K are the static lattice's at those temperatures' volumes, so they have only the softening that comes from swelling. The modes are grouped by frequency, and their Grüneisen parameters are weighted by heat capacity. Those, the thermal pressures and any compliances are at the volume of 0 K with zero-point motion, and the mean coefficient is the thermal pressure over three times the modulus there.", "The remaining notes are on the crystal's structure and ground state.", "The gap in r²SCAN is typically 20 to 30% too narrow, by our tests."], "caution": "The crystal's structure or ground state is in some doubt; see the notes after the results.", "structure": {"cell": {"a": 10.359}, "sites": [["Lu", "8a", 0, 0, 0], ["Lu", "24d", 0.2831, 0, 0.25], ["O", "48e", 0.0975, 0.1417, 0.6299]], "relaxed_in": "r²SCAN", "starting_structure": "a calculated one from the Materials Project"}, "values": {"mean_linear_expansion_at_300_K_1e-6_per_K": 6.2, "mean_linear_expansion_by_temperature_1e-6_per_K": {"100 K": 2.2, "200 K": 4.8, "300 K": 6.2, "400 K": 6.8, "500 K": 7.2, "700 K": 7.5, "1000 K": 7.7, "1300 K": 7.7}, "mean_linear_expansion_from_300_to_1000_K_1e-6_per_K": 7.3, "fully_quasi_harmonic_expansion_at_300_K_1e-6_per_K": 6.3, "mean_gruneisen_parameter_at_300_K": 1.24, "mean_frequency_by_third_of_the_modes_cm-1": {"lowest": 119, "middle": null, "highest": 502}, "gruneisen_parameter_by_third_of_the_modes": {"lowest": 0.8, "middle": 1.6, "highest": 1.4}, "part_of_mean_expansion_by_third_of_the_modes_1e-6_per_K": {"lowest": 1.6, "middle": 2.7, "highest": 1.8}, "thermal_pressure_at_300_K_MPa_per_K": 3.0, "zero_point_swelling_percent_of_volume": 0.58, "volume_at_300_K_Å3_per_atom": 14.02, "density_at_300_K_g_per_cm3": 9.43, "static_bulk_modulus_GPa": 164, "bulk_modulus_at_0_K_GPa": 160, "bulk_modulus_at_300_K_GPa": 158, "heat_capacity_at_constant_pressure_at_300_K_J_per_K_mol_atoms": 20.4, "specific_heat_at_300_K_J_per_g_K": 0.256, "calculated_wavevectors": [{"at": "H", "modes_as_cm-1_and_gruneisen_parameter": [[77, 0.0], [77, 0.0], [77, 0.0], [77, 0.2], [77, 0.2], [84, 0.9], [85, -0.4], [85, -0.4], [85, -0.4], [90, 0.9], [92, 0.9], [92, 0.9], [92, 0.8], [92, 0.8], [92, 0.8], [104, 0.8], [104, 0.8], [105, 0.6], [105, 0.6], [105, 0.6], [125, 1.5], [125, 1.5], [125, 1.5], [130, 1.1], [136, 1.3], [136, 1.3], [136, 1.3], [145, 1.2], [145, 1.2], [145, 1.2], [150, 1.0], [150, 1.0], [150, 1.0], [152, 0.9], [168, 1.2], [168, 1.2], [168, 1.2], [172, 1.12], [172, 1.12], [172, 1.12], [185, 1.22], [185, 1.22], [189, 1.31], [189, 1.31], [200, 1.6], [205, 1.61], [205, 1.61], [205, 1.61], [277, 1.27], [283, 1.68], [283, 1.68], [295, 1.64], [295, 1.64], [295, 1.64], [306, 1.94], [306, 1.94], [306, 1.94], [323, 1.54], [323, 1.54], [323, 1.54], [331, 1.74], [331, 1.74], [341, 1.49], [341, 1.49], [341, 1.49], [345, 1.74], [345, 1.74], [353, 1.85], [353, 1.85], [353, 1.85], [375, 1.83], [375, 1.83], [375, 1.83], [383, 1.34], [384, 1.56], [384, 1.56], [384, 1.56], [387, 1.3], [387, 1.3], [396, 2.05], [406, 1.67], [406, 1.67], [406, 1.67], [413, 1.11], [413, 1.11], [413, 1.11], [421, 1.61], [421, 1.61], [421, 1.61], [436, 0.89], [436, 0.89], [436, 0.89], [439, 1.15], [440, 1.57], [473, 1.79], [473, 1.79], [491, 1.63], [491, 1.63], [491, 1.63], [501, 1.67], [501, 1.67], [501, 1.67], [505, 1.7], [505, 1.7], [523, 0.97], [523, 0.97], [523, 0.97], [576, 1.33], [576, 1.33], [576, 1.33], [579, 1.35], [581, 1.28], [581, 1.28], [581, 1.28], [590, 1.28], [590, 1.28], [590, 1.28], [619, 1.34], [619, 1.34], [619, 1.34]]}]}, "measured": ["The measured bulk modulus is 161 GPa, fitted for zero porosity, by sonic resonance, on polycrystals (assessed by Munro, NISTIR 6853, 2002).", "The measured heat capacity is 20.36 J/(K·mol of atoms), at 298 K (quoted by the CRC Handbook of Chemistry and Physics, 2000).", "Measured: Grüneisen parameter 1.062 (Mn2O3 type, polycrystal, 293 K, 96% dense).", "Measured: bulk modulus 138.96 GPa (Mn2O3 type, polycrystal, 293 K, isothermal, 96% dense, resonance).", "Measured: bulk modulus 139 GPa (293 K).", "Measured: density 9.41 g/cm³ (cubic, 298 K).", "Measured: density 9.42 g/cm³ (theoretical density).", "Measured: density 9423 kg/m³.", "Measured: heat capacity 101.8 J/(mol K) (298.15 K).", "Measured: heat capacity 101.8 J/(mol K) (298.15 K, evaluated compilation).", "Measured: heat capacity 101.8 J/(mol K), or 20.36 J/(K·mol of atoms) (298.15 K, evaluated compilation).", "Measured: linear thermal expansion coefficient 7.8 10⁻⁶/K (293 to 1273 K).", "Measured: linear thermal expansion coefficient 5.3 10⁻⁶/K (single crystal).", "Measured: linear thermal expansion coefficient 8.2 10⁻⁶/K (273 to 1573 K).", "Measured: volume 14.04 Å³/atom (diffraction)."], "ground_state": {"method": "r²SCAN", "program": "dft", "energy_above_hull_meV_per_atom": 0, "magnetic_order": "none"}, "notes_on_the_results": {"notes": ["The wavevectors were chosen by the learned potentials PET-MAD and PET-OMat, which give 7.1 and 7.4 × 10⁻⁶/K for the mean coefficient, on structures that the potentials relaxed and DFT didn't. In our tests on smaller cells such a set typically missed a denser one's mean coefficient by 1%, and one time in ten by 4%.", "The middle third of the modes may lie on both sides of a gap in the spectrum, and so has no mean frequency.", "Modes with a negative Grüneisen parameter cancel 1% of what the rest adds to the mean coefficient.", "In DFT the crystal has no imaginary mode at the wavevectors that were calculated for these numbers, near the volume that zero-point motion gives it. It is stable throughout the zone in the learned potentials PET-MAD and PET-OMat, on structures that the potentials relaxed and DFT didn't.", "A separate calculation of its harmonic spectrum, by frozen waves, found no imaginary mode at its own wavevectors.", "The remaining notes are on the crystal's structure and ground state.", "Learned potentials relaxed some other structures of this formula and put them higher, and DFT didn't calculate them, so one may still be lower."]}, "run_times": {"this_property": ["The learned potential PET-MAD, relaxation, and quasi-harmonic phonons in supercells (40-atom unit cell): 99 s on 16 vCPUs (AMD EPYC).", "The learned potential PET-OMat, relaxation, and quasi-harmonic phonons in supercells (40-atom unit cell): 69 s on 16 vCPUs (AMD EPYC).", "r²SCAN single point, 14 runs (40 atoms, 4×4×4 k-mesh): 25 to 35 s each on 4 vCPUs (AMD EPYC), summing to 7.0 min.", "r²SCAN single point, 12 runs (80 atoms, 12 k-points): 47 to 54 s each on 16 vCPUs (AMD EPYC), summing to 10 min.", "Together these used 3.9 vCPU-hours."]}}